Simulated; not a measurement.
{"formula": "Mn3Fe4", "space_group": "I4/mmm", "property": "optical response and colour of a metal", "method": {"name": "r²SCAN", "program": "dft", "known_error": "In our tests on 21 metals, its reflectance near 633 nm missed the measured one by 4 percentage points in the median, but by 19 to 28 in copper, TiN and AuAl₂, and in an earlier test by 38 in VN."}, "notes": ["The spectrum is that of independent particles, without local fields or spin–orbit coupling. The free electrons' damping isn't calculated, but taken as 0.1 eV. The transitions between bands are smeared by 0.1 eV, and their lifetimes, which would smooth peaks and dips, are left out.", "A reflectance is a flat surface's at normal incidence, and the colour is that of its mirror reflection in daylight. They and ε are means over polarisations. The film is free-standing and has that mean ε, and the sunlight is AM1.5G. The sphere is far smaller than the wavelength, and a value for a range is a mean over photon energy.", "These are the figures of the magnetic order that is given, and can change much with that order. The plasma energy and colour can be far off if the moments are false. Its magnetic order, with its orbitals, has less symmetry than the structure, and so adds to any difference between polarisations. Domains, or warmth, would average that part out.", "The lowest plasmon is taken as the first energy at which ε₁ rises through zero with an ε₂ under 2, or under 5 if that zero is sharp. The strongest peak of energy loss can lie far higher. Over 8 eV ε₁ often grazes zero, so the plasmon can be many eV wide, and another zero could have counted. Its energy hasn't been tested against measurement.", "The remaining notes are on the crystal's structure and ground state.", "r²SCAN puts the magnetic metals Cr, Fe and Co too low in energy beside many of their compounds, so one that has been made can seem unstable, most of all where that element is among its competing phases.", "r²SCAN can give a metal moments that are too large, or that the real one lacks, and can choose the wrong order.", "r²SCAN's large moments on Mn made several metals' volumes over 5% too large in our tests."], "caution": "The crystal's structure or ground state is in some doubt; see the notes after the results.", "values": {"unscreened_plasma_energy_of_free_electrons_eV": 3.25, "least_unscreened_plasma_energy_over_polarisations_eV": 1.46, "polarisation_of_plasmon_and_onset": "across c", "lowest_plasmon_eV": 15.39, "interband_onset_eV": null, "reflectance_percent": {"450 nm": 56, "550 nm": 62, "633 nm": 62, "650 nm": 62}, "permittivity_at_633_nm": {"ε1": -1.4, "ε2": 29}, "interband_ε2": {"0.5 eV": 64, "0.75 eV": 66, "1 eV": 43, "1.25 eV": 38, "1.5 eV": 37, "2 eV": 29, "3 eV": 15, "5 eV": 7.5}, "plasmonic_quality_−ε1/ε2_at_633_nm": 0.05, "colour_CIELAB": {"L*": 83, "a*": -1, "b*": 4, "C*": 4}, "sunlight_absorbed_by_an_opaque_piece_percent": 38, "daylight_through_a_10_nm_film_percent": 17, "width_of_hyperbolic_range_eV": 0.0, "absorption_of_a_small_sphere_in_water_um2_per_um3": {"400 to 700 nm": 13, "700 to 1350 nm": 3.7}, "mean_interband_ε2_from_800_to_2500_nm": 49}, "structure": {"cell": {"a": 2.986, "c": 19.833}, "sites": [["Mn", "2a", 0, 0, 0], ["Mn", "4e", 0, 0, 0.2858], ["Fe", "4e", 0, 0, 0.1381], ["Fe", "4e", 0, 0, 0.4243]], "relaxed_in": "r²SCAN", "starting_structure": "a calculated one from the Alexandria database"}, "ground_state": {"method": "r²SCAN", "program": "dft", "energy_above_hull_meV_per_atom": 62, "magnetic_order": "ferrimagnetic", "kind_of_order_is_decided_in_this_method": false}, "notes_on_the_results": {"notes": ["The free electrons' plasma energy is 3.25 eV (3.9 across c and 1.5 along c). The plasmon is given for light polarised across c, where the crystal conducts best. That polarisation's ε₁ first rises through zero at 0.47 eV, but with an ε₂ of 86 that is too damped to count as a plasmon. The lowest zero that is sharp, or has little loss, is the plasmon at 15.39 eV.", "Up to 8 eV, the mean ε₂ of the transitions between bands has a local peak of 73 at 0.6 eV. For light polarised across c, the ε₂ of the transitions between bands is already over 1 at 0.3 eV, the lowest energy that is looked at, so no onset is given. A clear window, in which it stays under 1 just above the plasmon, is looked for only where the plasmon lies under 5 eV.", "At 633 nm, by axis, ε is −6.4 + 24i across c and 8.7 + 39i along c.", "The absorption of a small sphere of it in water has no strong, clear peak between 0.5 and 5 eV, but rises to 72 μm² per μm³ by 5 eV. The sphere's plasmon needs ε₁ near −3.5 and a small ε₂.", "From 0.66 eV to 2.09 eV, ε₁ is negative for one polarisation and positive for another, and that is the widest of several such stretches. But to count as hyperbolic it has to be larger in size than ε₂ in both, and no such range is 0.05 eV wide. Within that stretch it comes nearest at 0.88 eV, where ε is −17 + 58i across c and 27 + 34i along c.", "The remaining notes are on the crystal's structure and ground state.", "The magnetic order is undecided, since most of the net moment is that of Mn spins, alone or in chains or layers, on which the other spins' couplings largely cancel, and no order was obtained that differs only in that these alternate.", "In its magnetic order, a distortion shifts atoms by up to 0.02 Å, which is averaged out in the structure that is given."]}, "run_times": {"this_property": ["r²SCAN single point with independent-particle optics (7 atoms, 1,152 k-points, 64 empty bands, spin-polarised): 16 min on 4 vCPUs (AMD EPYC 9R45)."]}}